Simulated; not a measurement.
{"formula": "InAl3P4", "space_group": "P-43m", "property": "a dopant's or impurity's charge states, levels and formation energy", "of": {"defect": "interstitial Ag"}, "series": ["Guests between the atoms in InAl3P4 (P-43m)", "Ag between the atoms in different crystals"], "results": {"r²SCAN": {"method": {"name": "r²SCAN supercell at one k-point, searched from several starting structures in PBEsol, corrected for its size, and set against HSE06's band edges, with the energies of the states that are stable or nearly so from a larger supercell of 96 atoms", "program": "VASP 6.6.1 for the supercells and the alignment of the band edges, and our DFT code for the host's permittivities, gap in HSE06 and competing phases, with our own scripts for the search, the relaxations and the size correction", "known_error": "As it's run here, against 10 measured levels of interstitials (all in Si or Ge), this method was 0.08 eV off on average, or 7% of the gap (18% at worst), where guessing mid-gap is 27% off. Any that it didn't find in the gap (2) count as at its edge. That passed our mark. As it's run here, against 33 measured levels of 4d and 5d metals on a site (21 in Si or Ge), this method was 0.18 eV off on average, or 14% of the gap (35% at worst), and mostly too high, where guessing mid-gap is 26% off. Any that it didn't find in the gap (5) count as at its edge. That passed our mark. The tests of the method as it's run here weren't blind: the calculation, and our rules for which values count, were refined after results on those cases had been seen, though nothing was fitted to them. Formation energies were checked only for 8 interstitial 3d metals in Si, and were 0.43 eV (16%) from measured ones on average, and mostly too low.", "formation_energies": "They are VASP's, all lowered by 0.01 eV, which is our DFT code's difference from it on single points at a charge of +1, each with its own elements. That is because VASP's PAW files here are lighter."}, "values": {"host_band_gap_in_HSE06_eV": 2.4, "stable_charges": [1, 0], "transition_levels": [{"charges": "+1/0", "rests_on": "a hydrogen-like model with r²SCAN's band mass", "above_valence_band_eV": 2.32, "below_conduction_band_eV": 0.08, "kind": "shallow donor"}], "formation_energy_with_fermi_level_at_valence_band_top_eV": {"+1": 0.65, "0": 2.97, "-1": 5.38}, "formation_energy_with_fermi_level_in_mid_gap_eV": 1.85, "growth_for_these_energies": {"favours_the_defect": "most", "chemical_potentials_from_elements_at_0_K_eV": {"Ag": 0.0}, "in_equilibrium_with": ["elemental Ag"]}}, "bader_charges": {"method": "Bader's partition of r²SCAN's density in our DFT code, on VASP's structures and spins, in units of e. They are usually much smaller than formal charges.", "by_the_cell's_charge": {"+1": {"guest": 0.07, "nearest_neighbours": [{"element": "In", "count": 2, "mean_charge": 0.95, "in_the_perfect_crystal": 0.95}, {"element": "Al", "count": 4, "mean_charge": 2.2, "in_the_perfect_crystal": 2.2}, {"element": "P", "count": 4, "mean_charge": -1.78, "in_the_perfect_crystal": -1.89}]}}}, "second_code": {"method": "Our DFT code repeated the stable states in r²SCAN as single points on VASP's structures and spins, with its own PAW files and its own energies of the elements. It then searched each for a lower electronic state, with the spin free and the atoms held. The structures, the band edges, any change in a larger supercell and any hydrogen-like estimate are taken from the first calculation, so those aren't checked.", "formation_energy_from_the_elements_in_mid_gap": {"VASP_eV": 1.86, "dft_eV": 1.85, "difference_as_percent": -0.4}, "search_by_charge": {"+1": "It found no state more than 0.05 eV lower."}}}, "HSE06": {"method": {"name": "HSE06 supercell at one k-point, with the atoms relaxed from where r²SCAN left them after a search in PBEsol, and corrected for its size, with r²SCAN's changes of energy in a larger supercell of 96 atoms", "program": "Our DFT code, after the semilocal runs in VASP 6.6.1, with our own scripts for the search, the relaxations and the size correction", "known_error": "As it's run here, against 9 measured levels of interstitials (all in Si or Ge), this method was 0.13 eV off on average, or 12% of the gap (28% at worst), where guessing mid-gap is 26% off. Any that it didn't find in the gap (2) count as at its edge. That missed our pass mark, since it lacked over a fifth of the levels. It gave no value for 1 more. As it's run here, against 33 measured levels of 4d and 5d metals on a site (21 in Si or Ge), this method was 0.12 eV off on average, or 10% of the gap (32% at worst), and mostly too high, where guessing mid-gap is 26% off. Any that it didn't find in the gap (6) count as at its edge. That passed our mark. The tests of the method as it's run here weren't blind: the calculation, and our rules for which values count, were refined after results on those cases had been seen, though nothing was fitted to them."}, "values": {"host_band_gap_eV": 2.4, "stable_charges": [1, 0, -1], "transition_levels": [{"charges": "+1/0", "rests_on": "a hydrogen-like model with r²SCAN's band mass", "above_valence_band_eV": 2.32, "below_conduction_band_eV": 0.08, "kind": "shallow donor"}, {"charges": "0/-1", "above_valence_band_eV": 2.39, "below_conduction_band_eV": 0.01}]}}, "DD-RSH-CAM": {"method": {"name": "DD-RSH-CAM supercell at one k-point, with the atoms relaxed from where r²SCAN left them after a search in PBEsol, and corrected for its size, with r²SCAN's changes of energy in a larger supercell of 96 atoms", "program": "Our DFT code, after the semilocal runs in VASP 6.6.1, with our own scripts for the search, the relaxations and the size correction", "known_error": "As it's run here, against 9 measured levels of interstitials (all in Si or Ge), this method was 0.23 eV off on average, or 20% of the gap (54% at worst), and mostly too high, where guessing mid-gap is 26% off. Any that it didn't find in the gap (2) count as at its edge. That missed our pass mark, since it lacked over a fifth of the levels. It gave no value for 1 more. As it's run here, against 31 measured levels of 4d and 5d metals on a site (21 in Si or Ge), this method was 0.17 eV off on average, or 13% of the gap (32% at worst), and mostly too high, where guessing mid-gap is 25% off. Any that it didn't find in the gap (6) count as at its edge. That passed our mark. It gave no value for 2 more. The tests of the method as it's run here weren't blind: the calculation, and our rules for which values count, were refined after results on those cases had been seen, though nothing was fitted to them."}, "values": {"host_band_gap_eV": 2.55, "stable_charges": [1, -1], "further_charges_may_be_stable": true, "transition_levels": [{"charges": "+1/-1", "above_valence_band_eV": 2.45, "below_conduction_band_eV": 0.1}]}}}, "formation_energy_from_the_elements_in_mid_gap": {"about": "The guest comes from its element at 0 K, and any atom that it replaces returns to its own, so no compound limits their chemical potentials. The Fermi level is in the middle of HSE06's gap, and each method has its own lowest charge there. The elements have r²SCAN's structures and magnetic orders in each method, but for weak moments and moves worth under 0.05 eV, and any change that r²SCAN found in a larger supercell is added in each. Unless it's noted otherwise, the r²SCAN and rev-vdW-DF2 values are VASP's, shifted by our DFT code's difference from it on single points in r²SCAN. The HSE06 value comes from the same code and supercells as its levels, with no dispersion forces. The rev-vdW-DF2 value comes from single points in VASP on r²SCAN's structures and spins, at each charge within 0.5 eV of the lowest in r²SCAN. HSE06's and rev-vdW-DF2's formation energies haven't been checked against measurements.", "r²SCAN": {"program": "VASP, shifted towards our DFT code", "charge": 1, "energy_eV": 1.85}, "HSE06": {"program": "our DFT code", "charge": 1, "energy_eV": 1.77, "by_charge_with_fermi_level_at_valence_band_top_eV": {"+1": 0.57}}, "rev-vdW-DF2": {"program": "VASP, shifted towards our DFT code", "charge": 1, "energy_eV": 1.82}, "agreement": {"on_the_sign": "they agree", "spread_eV": 0.08, "spread_as_percent_of_the_mean_size": 4}}, "explaining_quantities": {"about": "These are for the first supercell, and the charges that came out stable, except those whose energy is only an estimate. Each functional relaxes from the last one's structure, and stops once it's predicted to gain under 8 meV more (16 in r²SCAN, after its first step), so distances may be a few hundredths of an Å off its own minimum, or still the last one's. One k-point can split bonds that should be equal, by as much as 6% for a soft centre in a narrow gap, and so a splitting of that size doesn't show a real distortion. A guest's move off its site may be false too. Orbitals are Kohn–Sham ones at the supercell's one k-point, which misses the band edges, and count from that functional's own valence-band top with no correction for the cell's charge, so they aren't transition levels. The nearest atoms needn't all be bonded.", "host_band_edges_on_r²SCAN's_structure_with_the_mean_potentials_aligned": {"r²SCAN": {"valence_band_top_eV": 0.0, "conduction_band_bottom_eV": 2.06}, "HSE06": {"valence_band_top_eV": -0.28, "conduction_band_bottom_eV": 2.12}}, "host_static_permittivity_in_r²SCAN_principal_values": [10.2, 10.2, 10.2], "r²SCAN": {"moments_and_shares": "within VASP's atomic spheres", "by_charge": {"+1": {"no_atom_moved_in_this_functional": true, "nearest_atoms_Å": {"P": [2.51, 2.52, 2.54, 2.54], "Al": [2.82, 2.85, 2.85, 2.89], "In": [2.9, 2.91]}, "largest_move_of_a_host_atom_Å": 0.12, "the_cell's_moment_μB": 0, "highest_filled_orbital": {"eV": -0.38, "percent_on_the_guest": 6}, "lowest_empty_orbital": {"eV": 2.27, "percent_on_the_guest": 18}}}}, "HSE06": {"moments_and_shares": "Hirshfeld's and Voronoi's, in our DFT code", "by_charge": {"+1": {"nearest_atoms_Å": {"P": [2.52, 2.52, 2.54, 2.55], "Al": [2.84, 2.86, 2.86, 2.89], "In": [2.91, 2.92]}, "largest_move_of_a_host_atom_Å": 0.12, "the_cell's_moment_μB": 0, "highest_filled_orbital": {"eV": -0.42, "percent_on_the_guest": 3}, "lowest_empty_orbital": {"eV": 2.67, "percent_on_the_guest": 6}}, "-1": {"nearest_atoms_Å": {"P": [2.43, 2.62, 2.63], "In": [2.67], "Al": [2.78, 2.94, 2.96]}, "largest_move_of_a_host_atom_Å": 1.51, "the_cell's_moment_μB": 0, "highest_filled_orbital": {"eV": 1.49, "percent_on_the_guest": 3}, "lowest_empty_orbital": {"eV": 2.88, "percent_on_the_guest": 0}}}}, "DD-RSH-CAM": {"moments_and_shares": "Hirshfeld's and Voronoi's, in our DFT code", "by_charge": {"+1": {"nearest_atoms_Å": {"P": [2.53, 2.53, 2.55, 2.55], "Al": [2.84, 2.86, 2.87, 2.89], "In": [2.91, 2.92]}, "largest_move_of_a_host_atom_Å": 0.13, "the_cell's_moment_μB": 0, "highest_filled_orbital": {"eV": -0.43, "percent_on_the_guest": 2}, "lowest_empty_orbital": {"eV": 2.84, "percent_on_the_guest": 5}}, "-1": {"nearest_atoms_Å": {"P": [2.44, 2.63, 2.64], "In": [2.67], "Al": [2.78, 2.94, 2.95]}, "largest_move_of_a_host_atom_Å": 1.5, "the_cell's_moment_μB": 0, "highest_filled_orbital": {"eV": 1.51, "percent_on_the_guest": 3}, "lowest_empty_orbital": {"eV": 3.03, "percent_on_the_guest": 0}}}}}, "structure": {"host": {"relaxed_in": "r²SCAN", "relaxed_by": "our DFT code", "cell": {"a": 5.579}, "sites": [["In", "1a", 0, 0, 0], ["Al", "3c", 0, 0.5, 0.5], ["P", "4e", 0.261, 0.261, 0.261]], "starting_structure": "an ordered model of a disordered alloy, made by putting other elements into a structure from the Materials Project or the Crystallography Open Database and relaxing it with the learned potential PET-OMat"}, "defect_in_r²SCAN": {"supercell_vectors_Å": [[-5.579, -5.579, 5.579], [-5.579, 5.579, 5.579], [-5.579, 0.0, -11.159]], "the_16_nearest_atoms_from_the_guest_by_charge_Å": {"+1": [["P", -1.38, 1.5, 1.46], ["P", 1.38, -1.51, 1.47], ["P", 1.37, 1.49, -1.53], ["P", -1.37, -1.49, -1.53], ["Al", 0.01, 0.0, 2.82], ["Al", 0.0, -2.85, -0.03], ["Al", 0.0, 2.85, -0.03], ["Al", -0.01, 0.01, -2.89], ["In", 2.9, 0.0, -0.03], ["In", -2.91, 0.0, -0.04], ["P", -1.33, -1.46, 4.11], ["P", 1.36, 1.47, 4.09], ["P", 1.35, 4.13, 1.43], ["P", -1.33, -4.14, 1.43], ["P", -1.35, 4.13, -1.5], ["P", 1.33, -4.14, -1.49]]}}}, "notes": {"on all the methods": ["Charges from +3 to −1 were calculated, in a supercell of 48 atoms whose images lie 9.7 Å apart. There, at one mean-value k-point, away from Γ, VASP relaxed 107 defect structures with PBEsol, and then, with r²SCAN, the best at each charge that the defect held. A relaxation stops, often at its first step in the second functional, once it is predicted to gain under 4 meV more in the first or 8 meV in the second (16 after its first step), and that gain is counted. One that runs out of steps may have up to 50 meV left. The size correction (after Kumagai and Oba) uses a static permittivity of 10.2. Of the structures in PBEsol, 72 began from random places, at charges of +1, 0 and −1, and five of these came to no usable end. An earlier best structure at each such charge was also relaxed further in PBEsol, towards a tolerance of 0.2 meV. Where PBEsol left other forms near the best there, the lowest few were relaxed in r²SCAN too. Last, eight in PBEsol began from the best structure of a nearby charge. That stage found no clearly lower state that is counted.", "Only its likeliest places and some random ones were calculated, so a lower one may have been missed.", "A guest that takes a host atom's site, and leaves that atom between the others, can count as this defect too, but the search often misses such forms. The values aren't compared with those of the two as separate defects, which may cost less.", "Only the nearest neighbours are listed, so longer bonds may be left out.", "Every value leaves out spin–orbit coupling, which in r²SCAN narrows the host's gap by 0.04 eV (2%).", "The host was relaxed with its symmetry kept. On a coarser k-mesh that both codes took, VASP's gap with the supercell's PAW files differs from our DFT code's in HSE06 by +0.001 eV (+0.1%), and in DD-RSH-CAM by +0.004 eV (+0.1%).", "DD-RSH-CAM's share of exact exchange comes from the electronic permittivity in r²SCAN, and wasn't made self-consistent. Fitted to the screening in the random-phase approximation on r²SCAN's bands, its inverse range is 1.23 Å⁻¹.", "The search can still miss a lower structure. In 91 settled defects of a random sample, twelve further random starting structures at each charge that they held lowered the least energy at some Fermi level by over 0.1 eV in 11, in r²SCAN's first supercell. The median of those falls was 0.4 eV (17% of the gap), and the largest 1.9 eV. Counting unstable charges too, 27 of 424 states fell by over 0.1 eV. This record's search had one more round than was tested there, and how often that still misses a structure wasn't measured.", "To scale any error here, 0.1 eV is 4.2% of this crystal's gap in HSE06. The tests and other runs of ours that the methods' notes cite mostly used earlier builds of the programs."], "on r²SCAN": ["Aligned by the mean electrostatic potential, HSE06's valence-band top lies 0.28 eV below r²SCAN's, and its conduction-band bottom 0.06 eV above r²SCAN's, whose gap is 2.06 eV with the supercell's settings. Unless it is said below, a deep level stays put while those edges move, so its depth changes by that edge's shift.", "With r²SCAN, VASP also relaxed the states that are stable or nearly so in a larger supercell, of 96 atoms whose images lie 13.7 Å apart, and corrected them likewise. That changed their energies by −0.04 eV at +1, +0.03 eV at 0 and −0.07 eV at −1. The results include those changes, while the structures are the first cell's. Any other charge takes the change of the nearest one that was repeated. Counting from the valence-band top, the first cell alone gave (+1/0) shallow, about 0.078 eV from the conduction-band bottom by a hydrogen-like model.", "The level (+1/0) is shallow: no deeper state of its electron was found by a search that began in PBEsol, and a hydrogen-like model with a calculated band mass of 0.6 free-electron masses binds it by roughly 0.078 eV. No negative state was found to be stable in the gap (though −1 misses by only 0.01 eV).", "At a charge of +1, it has 4 P at 2.51 to 2.54 Å, 4 Al at 2.82 to 2.89 Å and 2 In at 2.91 Å.", "At a charge of −1 it or the atoms near it can rearrange, but the best such structure that was found misses being stable by 0.01 eV where it comes nearest: it has 3 P at 2.44 to 2.63 Å, 1 In at 2.67 Å and 3 Al at 2.77 to 2.94 Å, and one In atom has moved 1.5 Å away from it.", "Where Ag has a partly filled d or f shell, its levels are less sure, since r²SCAN misplaces such a shell.", "With the Fermi level at the valence-band top, the formation energy is 2.47 eV at a charge of +3. By these runs that charge is never stable, and in a larger cell the defect may not keep it.", "At a charge of +2, where it isn't stable, the last carriers may be the band's own, which only so small a cell holds near the defect. HSE06 often makes so wide a gap too narrow, by a few tenths of an eV or, in the widest, by over 2 eV, so levels may lie further from one edge or both than is given, and one just inside the true gap may be missed. The edges' error also passes into the formation energies of charged states, and of those with a shallow or localised carrier.", "The chemical potentials rest on energies at 0 K in r²SCAN, by our DFT code, of the elements, the host and any competing phases, each relaxed within its symmetry and searched for lower magnetic states in small cells. Those phases were picked from lists of known and predicted crystals by earlier calculations and learned potentials' estimates, so one may have been missed. Unmeasured cells that seem to be only the host with a little of the guest weren't counted."], "on HSE06": ["Our DFT code then relaxed the perfect cell and five of the defect's structures in HSE06, on the same lattice. The perfect cell's atoms moved by up to 0.01 Å, which gained 0.00 eV, and the defect's structures were given the same moves beforehand. The valence-band top and the gap of 2.40 eV are HSE06's by our DFT code for the crystal's own cell, whose atoms were relaxed likewise, but on a k-mesh and with its symmetry kept. That hardly changed the gap.", "At each structure's end our DFT code searched for a lower electronic state, with the net spin free. The atoms were held in that search, so it can miss a state that is lower only once they have moved. For the states that count it found none more than 0.03 eV lower.", "With r²SCAN, VASP also relaxed the states that are stable or nearly so in a larger supercell, of 96 atoms whose images lie 13.7 Å apart, and corrected them likewise. That changed their energies by −0.04 eV at +1, +0.03 eV at 0 and −0.07 eV at −1. HSE06 wasn't run in that cell, and its energies at those charges are given the same changes. Any other charge takes the change of the nearest one that was repeated.", "As the Fermi level rises through the gap, the defect's charge goes from +1 to 0, then −1. (+1/0) is shallow: no deeper state of its electron was found, and a hydrogen-like model with a calculated band mass of 0.6 free-electron masses binds it by roughly 0.078 eV. (0/−1) lies 2.39 eV above the valence-band top and 0.01 eV below the conduction-band bottom.", "Counting from the valence-band top, the study from r²SCAN's energies, in the same gap, has (+1/0) shallow, about 0.078 eV from the conduction-band bottom by a hydrogen-like model.", "At a charge of +1, it has 4 P at 2.53 Å, 4 Al at 2.84 to 2.89 Å and 2 In at 2.91 Å. At a charge of −1, it has 3 P at 2.43 to 2.63 Å, 1 In at 2.67 Å and 3 Al at 2.78 to 2.96 Å, and one In atom has moved 1.5 Å away from it.", "The defect's own relaxation in HSE06 gained 0.01 eV at +3, 0.01 eV at +2, 0.01 eV at +1, 0.01 eV at 0 and 0.01 eV at −1.", "Where Ag has a partly filled d or f shell, its levels are less sure, since its starting structures and spins come from semilocal functionals, and a hybrid too can misplace such a shell.", "A shallow level's depth isn't the hybrid's own, since the model takes the mass and permittivity that the study in r²SCAN used. The level (0/−1) lies so near the conduction-band bottom that the charge −1 may not be stable. HSE06 often makes so wide a gap too narrow, by a few tenths of an eV or, in the widest, by over 2 eV, so levels may lie further from one edge or both than is given, and one just inside the true gap may be missed."], "on DD-RSH-CAM": ["Our DFT code then relaxed the perfect cell and five of the defect's structures in DD-RSH-CAM, on the same lattice. The perfect cell's atoms hardly moved. The valence-band top and the gap of 2.55 eV are DD-RSH-CAM's by our DFT code for the crystal's own cell, whose atoms were relaxed likewise, but on a k-mesh and with its symmetry kept. That hardly changed the gap. DD-RSH-CAM's share of exact exchange falls from 100% at short range to 13% at long range, which is the inverse of the crystal's electronic permittivity, and is half way between at 0.4 Å.", "At each structure's end our DFT code searched for a lower electronic state, with the net spin free. The atoms were held in that search, so it can miss a state that is lower only once they have moved. For the states that count it found none more than 0.03 eV lower.", "With r²SCAN, VASP also relaxed the states that are stable or nearly so in a larger supercell, of 96 atoms whose images lie 13.7 Å apart, and corrected them likewise. That changed their energies by −0.04 eV at +1, +0.03 eV at 0 and −0.07 eV at −1. DD-RSH-CAM wasn't run in that cell, and its energies at those charges are given the same changes. Any other charge takes the change of the nearest one that was repeated.", "As the Fermi level rises through the gap, the defect's charge goes from +1 to −1. (+1/−1) lies 2.45 eV above the valence-band top and 0.10 eV below the conduction-band bottom. It takes more than one electron at once, but there the charge 0 lies 0.02 eV higher by a hydrogen-like estimate, so near that a negative U isn't shown.", "Counting from the valence-band top, the study from r²SCAN's energies, in HSE06's gap of 2.4 eV, has (+1/0) shallow, about 0.078 eV from the conduction-band bottom by a hydrogen-like model.", "At a charge of +1, it has 4 P at 2.54 Å, 4 Al at 2.84 to 2.89 Å and 2 In at 2.91 Å. At a charge of −1, it has 3 P at 2.44 to 2.64 Å, 1 In at 2.67 Å and 3 Al at 2.78 to 2.95 Å, and one In atom has moved 1.5 Å away from it.", "The defect's own relaxation in DD-RSH-CAM gained 0.01 eV at +3, 0.01 eV at +2, 0.01 eV at +1, 0.01 eV at 0 and 0.01 eV at −1.", "Where Ag has a partly filled d or f shell, its levels are less sure, since its starting structures and spins come from semilocal functionals, and a hybrid too can misplace such a shell.", "A charge of 0 came out stable in r²SCAN, and here its energy is only an estimate, so the level that skips it may be false.", "The level (+1/−1) lies so near the conduction-band bottom that the charge −1 may not be stable."]}, "run_times": ["HSE06 single point, with a search for lower states, in our DFT code (48 atoms): 66 s on 8 vCPUs (AMD EPYC).", "HSE06 relaxation, with a search for lower states, in our DFT code, 6 runs (48 to 49 atoms): 46 to 424 s each on 8 vCPUs (AMD EPYC, Intel Xeon).", "HSE06 band edges of the host in our DFT code (8 atoms): 6 s on 16 vCPUs (AMD EPYC).", "HSE06 relaxation of the host's own cell in our DFT code (8 atoms): 13 s on 8 vCPUs (AMD EPYC).", "HSE06 band edges of the host in our DFT code (8 atoms): 20 s on 8 vCPUs (Intel Xeon).", "DD-RSH-CAM single point, with a search for lower states, in our DFT code (48 atoms): 91 s on 8 vCPUs (AMD EPYC).", "DD-RSH-CAM relaxation, with a search for lower states, in our DFT code, 6 runs (48 to 49 atoms): 46 to 731 s each on 8 vCPUs (AMD EPYC, Intel Xeon).", "DD-RSH-CAM band edges of the host in our DFT code (8 atoms): 7 s on 16 vCPUs (AMD EPYC).", "DD-RSH-CAM relaxation of the host's own cell in our DFT code (8 atoms): 36 s on 8 vCPUs (Intel Xeon).", "DD-RSH-CAM band edges of the host in our DFT code (8 atoms): 10 s on 8 vCPUs (AMD EPYC).", "HSE06 single point of a reference in our DFT code (1 atoms): 9 s on 8 vCPUs (AMD EPYC).", "r²SCAN single point, with a search for lower states, in our DFT code, 2 runs (48 to 49 atoms): 23 to 31 s each on 8 vCPUs (AMD EPYC).", "r²SCAN single point of a reference in our DFT code (1 atoms): 5 s on 8 vCPUs (AMD EPYC)."]}